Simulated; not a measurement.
{"formula": "Sr3AlP3", "space_group": "Cmce", "property": "self-trapping of a carrier as a small polaron", "of": {"carrier": "electron"}, "method": {"name": "r²SCAN+rVV10 supercell at one k-point, searched from several distortions in PBEsol, with the carrier's self-interaction avoided by taking its energy from an orbital of the distorted, neutral cell and its forces from a run with a twentieth of it", "program": "VASP 6.6.1, with our DFT code for the permittivities", "known_error": "In 34 cases in oxides and halides, of which only three were free holes, it agreed with measurement on whether a carrier traps itself."}, "notes": ["A starting distortion around a single atom was calculated for Sr, and for no other element.", "Only a few of the crystal's bonds and sites were distorted, so a trap elsewhere isn't ruled out.", "The remaining notes are on the crystal's structure and ground state.", "The gap in r²SCAN+rVV10 is typically 20 to 30% too narrow, by our tests."], "caution": "The crystal's structure or ground state is in some doubt; see the notes after the results.", "structure": {"cell": {"a": 18.642, "b": 6.435, "c": 12.372}, "sites": [["Sr", "8f", 0, 0.1688, 0.1529], ["Sr", "16g", 0.1772, 0.1848, 0.8684], ["Al", "8d", 0.4159, 0, 0], ["P", "8f", 0, 0.2075, 0.4003], ["P", "16g", 0.1576, 0.2004, 0.6189]], "relaxed_in": "r²SCAN+rVV10", "starting_structure": "a calculated one from the Alexandria database"}, "values": {"trapping_energy_eV": 0.0}, "ground_state": {"method": "r²SCAN+rVV10", "program": "our DFT code", "energy_above_hull_meV_per_atom": 0, "magnetic_order": "none"}, "notes_on_the_results": {"notes": ["The supercell has 56 atoms, and its images lie 9.9 Å apart. In that cell, at one mean-value k-point, away from Γ, VASP relaxed three starting distortions with PBEsol, in which none bound the electron, and then the likeliest of them with r²SCAN+rVV10. In r²SCAN+rVV10, at that k-point, the undistorted cell's lowest empty orbital is 77% on Sr, 13% on Al and 10% on P, counting only what lies within spheres about the atoms, which would miss much of it if it is s-like.", "No self-trapped electron was found. From the likeliest starting structure it spread too far to count as localised in both functionals, even when the forces that it exerts on the atoms were artificially increased. So the trapping energy is given as 0. A large polaron, wider than the cell, isn't ruled out.", "The remaining notes are on the crystal's structure and ground state.", "Learned potentials relaxed some other structures of this formula and put them higher, and DFT didn't calculate them, so one may still be lower."]}, "run_times": {"this_property": ["Our DFT code, r²SCAN single point (28 atoms, 12 k-points): 15 s on 4 vCPUs (AMD EPYC).", "Our DFT code, r²SCAN single point (28 atoms, 48 k-points): 19 s on 16 vCPUs (AMD EPYC).", "Our DFT code, r²SCAN single point with band energies (28 atoms, 12 k-points, bands at 31 k-points): 17 s on 16 vCPUs (AMD EPYC).", "Our DFT code, r²SCAN single point with band energies (28 atoms, 12 k-points, bands at 4 k-points): 19 s on 4 vCPUs (AMD EPYC).", "Our DFT code, r²SCAN DFPT Γ-point phonons, permittivity and Born charges with their ground state (28 atoms, 45 k-points, further k-points of its own for the field's response): 3.6 min on 16 vCPUs (AMD EPYC)."]}}